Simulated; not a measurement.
{"formula": "DyPtSb", "space_group": "F-43m", "property": "point defect", "of": {"defect": "Sn on Sb's site"}, "method": {"name": "r²SCAN supercell at one k-point, searched from several starting structures in PBEsol, corrected for its size, and set against HSE06's band edges", "program": "VASP 6.6.1, with our DFT code for the band edges and the permittivity, and pydefect 0.10.1 for the correction", "known_error": "Twenty-four acceptors' levels were 0.26 eV from measured ones on average, and mostly too deep; formation energies were 0.5 eV off for Schottky and Frenkel pairs, nearly all in halides, and a like calculation of neutral oxygen vacancies was 0.8 eV off."}, "notes": ["Charges from +1 to −1 were calculated, in a supercell of 48 atoms whose images lie 11.4 Å apart. There, at one mean-value k-point, away from Γ, VASP relaxed eight defect structures with PBEsol, and then, with r²SCAN, the best at each charge that the defect held. A relaxation stops, often at its first step in the second functional, once it is predicted to gain under 4 meV more in the first or 8 meV in the second, and that gain is counted. One that runs out of steps may have up to 50 meV left. The size correction (after Kumagai and Oba) uses a static permittivity of 19.4. Across a direct gap of only 0.44 eV that permittivity may be too large, and so the correction too small.", "This method can miss carriers that trap themselves on low-spin Co in its oxides, so it may miss one on Pt here, and a shallow level may in truth be deep.", "Only the nearest neighbours are listed, so longer bonds may be left out.", "The remaining notes are on the crystal's structure and ground state.", "Dy is calculated as trivalent, with its 4f electrons held in the core, so their moment and levels are left out. Its PAW file is pslibrary's, regenerated with an added f projector that was set by agreement with VASP.", "The ground state's band edges weren't searched for again with spin–orbit coupling, so its gap with that may be too wide. The ground state's two gaps alone don't show whether spin–orbit coupling has inverted the bands.", "With spin–orbit coupling a gap in r²SCAN is usually too narrow, unless the bands are inverted, so it needn't be nearer the real one than the gap without.", "The ground state's values with spin–orbit coupling are our DFT code's without it, plus the changes that VASP finds in r²SCAN, since our DFT code can't add it with our PAW files that hold 4f electrons in the core."], "caution": "The crystal's structure or ground state is in some doubt; see the notes after the results.", "structure": {"cell": {"a": 6.568}, "sites": [["Dy", "4a", 0, 0, 0], ["Pt", "4c", 0.25, 0.25, 0.25], ["Sb", "4b", 0.5, 0.5, 0.5]], "relaxed_in": "r²SCAN", "starting_structure": "a calculated one from the Materials Project"}, "values": {"host_band_gap_eV": 0.77, "stable_charges": [0, -1], "transition_levels": [{"charges": "0/-1", "above_valence_band_eV": 0.01, "below_conduction_band_eV": 0.76, "kind": "shallow acceptor"}], "formation_energy_with_fermi_level_at_valence_band_top_eV": {"0": -0.06, "-1": -0.05}, "formation_energy_with_fermi_level_in_mid_gap_eV": -0.44, "growth_for_these_energies": {"favours_the_defect": "most", "chemical_potentials_from_elements_at_0_K_eV": {"Sn": 0.0, "Sb": -0.55}, "in_equilibrium_with": ["solid DyPtSn from the Materials Project"]}}, "ground_state": {"method": "r²SCAN", "program": "our DFT code", "energy_above_hull_meV_per_atom": 0, "magnetic_order_without_4f_moments": "none"}, "notes_on_the_results": {"notes": ["Aligned by the mean electrostatic potential, HSE06's valence-band top lies 0.14 eV below r²SCAN's, and its conduction-band bottom 0.22 eV above r²SCAN's, whose gap is 0.42 eV with the supercell's settings. These values leave out spin–orbit coupling, which narrows the ground state's gap by 0.24 eV. The 4f electrons of Dy are held in the core, so any band edge, level or trapping that they would bring is left out. Unless it is said below, a deep level stays put while those edges move, so its depth changes by that edge's shift.", "The level (0/−1) is shallow: no deeper state of its hole was found by a search that began in PBEsol, and a hydrogen-like model with a calculated band mass of 0.32 free-electron masses binds it by roughly 0.012 eV.", "At a charge of −1, it has 4 Pt at 2.84 Å and 6 Dy at 3.27 Å, where Sb had 4 Pt at 2.84 Å and 6 Dy at 3.28 Å.", "When neutral it costs about nothing, so it mixes freely with the host.", "The remaining notes are on the crystal's structure and ground state.", "Without spin–orbit coupling, a narrow gap in r²SCAN of a compound of Sb, Te, Hg or Tl can be too wide as well as too narrow."]}, "run_times": {"this_property": ["Our DFT code, r²SCAN single point (3 atoms, 5×5×5 k-mesh): 4 s on 4 vCPUs (AMD EPYC).", "Our DFT code, HSE06 single point (3 atoms, 6×6×6 k-mesh): 10 s on 16 vCPUs (AMD EPYC).", "Our DFT code, r²SCAN single point with band energies (3 atoms, 7×7×7 k-mesh, bands at 4 k-points): 5 s on 4 vCPUs (AMD EPYC).", "Our DFT code, r²SCAN DFPT Γ-point phonons, permittivity and Born charges with their ground state (3 atoms, 8×8×8 k-mesh, 10×10×10 non-uniform k-mesh for the field's response in a reduced basis): 2.3 min on 4 vCPUs (AMD EPYC).", "pydefect, finite-size charge corrections, 7 runs: 2 s each on 4 vCPUs (AMD EPYC), summing to 14 s.", "Its runs, timed or not, include those on the perfect crystal, and any on an element, but not those behind its hull of competing phases."]}}